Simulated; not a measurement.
{"formula": "SrSnO3", "space_group": "I4/mcm", "property": "dielectric response", "method": {"name": "r²SCAN perturbation theory, at 0 K", "program": "dft", "known_error": "In our tests against measurements, in r²SCAN, electronic permittivities of main-group and closed-shell compounds were typically 4% too high (65 crystals)."}, "notes": ["The indices and the reflectance, at normal incidence, hold well below the gap and above the vibrations, and the polarisability is by Clausius and Mossotti's relation. A single permittivity is a mean over directions, and the single index and the reflectance follow from the mean electronic permittivity. The principal indices are listed lowest first, and the birefringence is their spread.", "Tensors have x along a and y in the plane of a and b, and a Born tensor is that of the atom at its site's listed position, with a row for each direction of the field. An element's sites are numbered in the structure's order.", "The listed frequencies are harmonic, at Γ and transverse, with each degenerate set given once, and a negative one is imaginary. Stability away from Γ wasn't calculated.", "The values leave out spin–orbit coupling.", "The remaining notes are on the crystal's structure and ground state.", "A real form can lie above another if it is made at high pressure or temperature. DFT can also misrank two forms, as r²SCAN puts rutile above anatase, and hcp Co above bcc.", "The gap in r²SCAN is typically 20 to 30% too narrow, by our tests."], "structure": {"cell": {"a": 5.675, "c": 8.225}, "sites": [["Sr", "4b", 0, 0.5, 0.25], ["Sn", "4c", 0, 0, 0], ["O", "4a", 0, 0, 0.25], ["O", "8h", 0.1978, 0.6978, 0]], "relaxed_in": "r²SCAN", "starting_structure": "a calculated one from the Materials Project"}, "values": {"static_permittivity": null, "electronic_permittivity": 3.96, "ionic_permittivity": null, "refractive_index": 1.99, "principal_refractive_indices": [1.984, 1.984, 2.001], "birefringence": 0.017, "reflectance_below_the_gap": 0.11, "electronic_polarisability_Å3_per_formula_unit": 7.85, "static_permittivity_tensor": null, "electronic_permittivity_tensor": [[3.94, 0, 0], [0, 3.94, 0], [0, 0, 4.0]], "born_charges_e": [{"site": "Sr", "mean": 2.51, "tensor": [[2.43, 0, 0], [0, 2.43, 0], [0, 0, 2.69]]}, {"site": "Sn", "mean": 4.28, "tensor": [[4.25, -0.33, 0], [0.33, 4.25, 0], [0, 0, 4.34]]}, {"site": "O1", "mean": -2.28, "tensor": [[-1.79, 0, 0], [0, -1.79, 0], [0, 0, -3.26]]}, {"site": "O2", "mean": -2.26, "tensor": [[-2.44, 0.64, 0], [0.64, -2.44, 0], [0, 0, -1.88]]}], "infrared_active_frequencies_cm-1": [127, 162, 227, 250, 273, 308, 653, 653], "permittivity_that_each_adds": null, "other_optical_frequencies_cm-1": [-73, 140, 148, 240, 276, 278, 369, 404, 517, 521, 772], "highest_polar_longitudinal_frequency_cm-1": 751}, "ground_state": {"method": "r²SCAN", "program": "dft", "energy_above_hull_meV_per_atom": 7, "magnetic_order": "none"}, "notes_on_the_results": {"notes": ["The static permittivity is too unsure to count as a result. A vibration at Γ is imaginary, at 73i cm⁻¹, so in r²SCAN the crystal would distort, unless zero-point motion or heat holds it. The ions' response holds only at a minimum. Moving the atoms along the vibration at 73i cm⁻¹ would lower the space group to C2/c or C2/m, or further, depending on how its components are combined. As calculated, the static permittivity would be 18.8 in the plane of a and b and 15.2 along c, with a mean of 17.6.", "The lowest optical vibration's kinetic energy is 90% O and 10% Sr, and the highest one's 100% O.", "By site, the lowest vibration's kinetic energy is 54% O1, 36% O2 and 10% Sr.", "The structure's symmetry forbids piezoelectricity.", "The remaining notes are on the crystal's structure and ground state.", "The crystal lies 7 meV per atom above another structure of this formula, a measured one (COD 9014162) in space group Pnma."]}, "run_times": {"this_property": ["r²SCAN DFPT Γ-point phonons, permittivity and Born charges with their ground state (10 atoms, 5×5×5 k-mesh, 6×6×6 k-mesh for the field's response in a reduced basis): 2.5 min on 16 vCPUs (AMD EPYC)."]}}